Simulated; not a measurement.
{"formula": "UCu4Al8", "space_group": "I4/mmm", "property": "surface energy and work function", "of": {"face": "(1 0 1)", "terminations": ["half a plane of Al, with Al at 0.29 Å and Cu2Al2 at 0.96 Å beneath it as cut", "half a plane of Al, with UCu2Al2 at 1.24 Å beneath it as cut"]}, "method": {"name": "r²SCAN on a slab", "program": "dft", "known_error": "In our r²SCAN tests on four faces of Fe and Ni, work functions were 0.25 to 1.0 eV too low, and Fe's mean surface energy matched measurement; other magnets' are untested."}, "notes": ["The slab was started in the crystal's magnetic order, and no other was tried at the face.", "Its f electrons can settle in other orbitals than the crystal's, which isn't checked directly. In our tests that moved a metal's surface energy by about 0.1 J/m², and made an oxide's far too high.", "The surface stress is rough: in our test on one face of a metal, it went from 0.8 to 1.9 N/m with the mesh and the thickness.", "The moments are sizes, for each element's outermost atoms, however deep those lie. Each is within a sphere whose radius is about 0.4 of its atom's shortest bond, so a change in that bond at the face changes the value by that alone.", "The cut leaves half of one plane on each side, and a face that ends in a whole plane can have very different values.", "The cut breaks 22.4 Al–Al (2.71 to 3.17 Å), 18.0 Cu–Al (2.55 to 2.69 Å), 11.2 U–Al (3.05 to 3.18 Å), 4.5 Cu–Cu (2.54 Å) and 4.5 U–Cu (3.35 to 3.36 Å) bonds per nm², for the two new faces together.", "The slab's two sides differ, so its energy and stress are their means, and any pair of numbers is in the order of the terminations.", "The slab is bare and stoichiometric. A learned potential (PET-OMat) chose its cut and starting positions, from which r²SCAN relaxed it, with its middle held. A reconstruction may have been missed, and no other thickness was tried.", "The values leave out spin–orbit coupling.", "The remaining notes are on the crystal's structure and ground state.", "A partly filled 5f shell has several states in r²SCAN, and a calculation can end in one that is up to 0.1 eV per atom above the lowest, with another gap and another ranking of the magnetic orders. In our tests, r²SCAN's volumes for metals with moments on uranium ran from 4% too small to 7% too large.", "DFT can miss strong correlation in the 5f bands of uranium, so the real states at the Fermi level may be quite different.", "r²SCAN can give a metal moments that are too large, or that the real one lacks, and can choose the wrong order."], "caution": "Some of these results are doubtful; see the notes after them.", "structure": {"cell": {"a": 8.783, "c": 5.081}, "sites": [["U", "2a", 0, 0, 0], ["Cu", "8f", 0.25, 0.25, 0.25], ["Al", "8i", 0.3477, 0, 0], ["Al", "8j", 0.2817, 0.5, 0]], "relaxed_in": "r²SCAN", "starting_structure": "a calculated one from the Materials Project", "slab": {"atoms": 78, "thickness_A": 13.2, "surface_cell": {"a": 6.7, "b": 13.44, "gamma": 81.8}}}, "values": {"mean_surface_energy_J_per_m2": 1.4, "work_function_eV": [4.31, 4.0], "mean_tensile_surface_stress_averaged_over_directions_N_per_m": 1.6, "outer_atoms_move_out_from_slab_middle_A": [{"Al": -0.16}, {"Al": -0.12}], "moment_within_spheres_of_topmost_atoms_μB": [{"U": 2.43}, {"U": 2.59}], "their_moment_within_spheres_in_the_crystal_μB": [{"U": 2.47}, {"U": 2.47}]}, "ground_state": {"method": "r²SCAN", "program": "dft", "energy_above_hull_meV_per_atom": 0, "magnetic_order": "antiferromagnetic"}, "notes_on_the_results": {"notes": ["Those differ slightly, which adds to the error of any difference between the runs, and can by itself fail a check.", "Another cut of this face gives 1.36 J/m², as the mean of its two sides.", "The remaining notes are on the crystal's structure and ground state.", "Learned potentials relaxed some other structures of this formula and put them higher, and DFT didn't calculate them, so one may still be lower.", "The ground state's moments on uranium are the spins alone, without the orbital moments that spin–orbit coupling brings. The real moments on uranium, and their order, may be quite different, and in many such metals they vanish.", "In its magnetic order, a distortion strains the crystal by up to 0.2%, which is averaged out in the structure that is given."]}, "run_times": {"this_property": ["The learned potential PET-OMat, first guess at the structure, which DFT may not use (26 atoms): 7 s on 4 vCPUs (AMD EPYC).", "The learned potential PET-OMat, screening and relaxations of candidate slabs, 4 runs: from 48 s (at most 96 atoms, 1 face) to 2.5 min (at most 159 atoms, 7 faces) on 16 vCPUs, summing to 5.8 min.", "r²SCAN relaxation in a fixed cell, with its SCF unconverged (78 atoms, 24 k-points, spin-polarised, cell with vacuum): 91 min on 16 vCPUs (Intel Xeon).", "r²SCAN relaxation in a fixed cell (78 atoms, 24 k-points, spin-polarised, cell with vacuum, 5 steps): 2.0 h on 32 vCPUs (Intel Xeon).", "r²SCAN relaxation in a fixed cell, 2 runs (spin-polarised, cell with vacuum): 6.4 min (26 atoms, 64 k-points, 4 steps) and 24 min (52 atoms, 24 k-points, 5 steps) on 16 vCPUs (Intel Xeon).", "r²SCAN single point (78 atoms, 44 k-points, spin-polarised, cell with vacuum): 40 min on 32 vCPUs (Intel Xeon).", "r²SCAN single point, 2 runs (spin-polarised, cell with vacuum): 2.8 min (26 atoms, 121 k-points) and 4.9 min (52 atoms, 55 k-points) on 16 vCPUs.", "r²SCAN single point, 6 runs (spin-polarised): from 2.9 min (26 atoms, 726 k-points) to 31 min (78 atoms, 45 k-points, cell with vacuum) on 16 vCPUs, summing to 75 min.", "r²SCAN relaxation in a fixed cell, 2 runs (78 atoms, 18 k-points, spin-polarised, cell with vacuum): 9.9 min (5 steps) and 21 min (4 steps) on 16 vCPUs.", "Together these used 148 vCPU-hours.", "These runs were for 5 cuts of its faces together."]}}